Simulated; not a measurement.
{"series": "Capture at the (0/-1) level of defects on a site of Sc in bixbyite Sc₂O₃", "what_changes": "the atom that is put in", "about": "These values are gathered from the members' own records, and the series may have further members that aren't given here. A pair of members is compared in the methods that have both. The methods disagree on it if two put it in opposite orders, each by more than any stated margin, and it's otherwise too close to tell if one is within that margin. Signs are counted likewise. A percentage is null where the mean size is within the margin. Agreement between methods doesn't show that they're right.", "quantities": [{"quantity": "the level above the valence band, in eV", "methods_and_checks": ["DFT, in supercells of 120 to 224 sites, with the screened hybrid HSE06, r²SCAN with 1/ε∞ of exact exchange (DD-r²SCAN), the middle-range hybrid HISS and plain r²SCAN. Each has its own band edges and its own curves, along the line between the two charges' minima. A small v is a vacancy. HSE06's levels passed their lab check, missing 55 measured ones, mostly in Si, Ge and GaN, by 0.13 eV on average (10% of the gap), while HISS's and r²SCAN's failed it. HSE06's differences within a host missed by 0.14 eV, nearly their own mean size, its only three in oxides were about 0.4 eV too shallow, and no gate oxide or silicon nitride was checked."], "members": [{"member": "v_Sc", "note": "It lies on site 2 of Sc's 2 kinds (6 O at a mean 2.12 Å in the crystal). -1 is never the stable charge.", "HSE06": 2.01, "DD-r²SCAN": 2.5, "HISS": 2.52, "r²SCAN": 1.21}, {"member": "Al_Sc", "note": "It lies on site 1 of Sc's 2 kinds (6 O at a mean 2.12 Å in the crystal). It's outside the gap in r²SCAN.", "HSE06": 5.58, "DD-r²SCAN": 6.17, "HISS": 6.36, "r²SCAN": 4.69}, {"member": "Zr_Sc", "note": "It lies on site 2 of Sc's 2 kinds (6 O at a mean 2.12 Å in the crystal). 0 is never the stable charge.", "HSE06": 5.19, "DD-r²SCAN": 5.83, "HISS": 5.96, "r²SCAN": 4.38}], "agreement": {"margin": 0.03, "all methods": {"on_each_member's_sign": {"agree": 3, "disagree": 0}, "on_each_pair's_order": {"agree": 3, "disagree": 0}}, "DD-r²SCAN against HSE06": {"on_each_member's_sign": {"agree": 3, "disagree": 0}, "on_each_pair's_order": {"agree": 3, "disagree": 0}, "mean_difference": 0.573, "mean_absolute_difference_as_percent_of_the_mean_size": 13.5, "mean_absolute_difference_in_changes_between_members_as_percent_of_their_mean_size": 4.2}, "HISS against HSE06": {"on_each_member's_sign": {"agree": 3, "disagree": 0}, "on_each_pair's_order": {"agree": 3, "disagree": 0}, "mean_difference": 0.687, "mean_absolute_difference_as_percent_of_the_mean_size": 16.1, "mean_absolute_difference_in_changes_between_members_as_percent_of_their_mean_size": 7.6}, "r²SCAN against HSE06": {"on_each_member's_sign": {"agree": 3, "disagree": 0}, "on_each_pair's_order": {"agree": 3, "disagree": 0}, "mean_difference": -0.833, "mean_absolute_difference_as_percent_of_the_mean_size": 19.6, "mean_absolute_difference_in_changes_between_members_as_percent_of_their_mean_size": 2.5}}}, {"quantity": "the mean of the two charges' relaxation energies, in eV", "methods_and_checks": ["DFT, in supercells of 120 to 224 sites, with the screened hybrid HSE06, r²SCAN with 1/ε∞ of exact exchange (DD-r²SCAN), the middle-range hybrid HISS and plain r²SCAN. Each has its own band edges and its own curves, along the line between the two charges' minima. A small v is a vacancy. These missed their lab check: 20 in HSE06, mostly in GaN, were too large by 0.17 eV on average (53% of their mean), as an offset and not a factor, though changes within a host were good to 28%."], "members": [{"member": "v_Sc", "note": "It lies on site 2 of Sc's 2 kinds (6 O at a mean 2.12 Å in the crystal). -1 is never the stable charge.", "HSE06": 1.53, "DD-r²SCAN": 1.6, "HISS": 1.69, "r²SCAN": 1.22}, {"member": "Al_Sc", "note": "It lies on site 1 of Sc's 2 kinds (6 O at a mean 2.12 Å in the crystal). HSE06's, DD-r²SCAN's, HISS's and r²SCAN's rest on an extended curve.", "HSE06": 1.18, "DD-r²SCAN": 1.21, "HISS": 1.24}, {"member": "Zr_Sc", "note": "It lies on site 2 of Sc's 2 kinds (6 O at a mean 2.12 Å in the crystal). 0 is never the stable charge. r²SCAN's rests on an extended curve.", "HSE06": 0.99, "DD-r²SCAN": 1.03, "HISS": 1.07, "r²SCAN": 0.83}]}, {"quantity": "the classical barrier to capturing an electron, in eV, where the level is in the gap and the curves give one under 2.5", "methods_and_checks": ["DFT, in supercells of 120 to 224 sites, with the screened hybrid HSE06, r²SCAN with 1/ε∞ of exact exchange (DD-r²SCAN), the middle-range hybrid HISS and plain r²SCAN. Each has its own band edges and its own curves, along the line between the two charges' minima. A small v is a vacancy. These missed their lab check: half of 16 in HSE06 were 0.12 to 2.3 eV where the measured activation energy is under 0.09, so a high one doesn't show that the real capture is slow."], "members": [{"member": "v_Sc", "note": "It lies on site 2 of Sc's 2 kinds (6 O at a mean 2.12 Å in the crystal). -1 is never the stable charge."}, {"member": "Al_Sc", "note": "It lies on site 1 of Sc's 2 kinds (6 O at a mean 2.12 Å in the crystal). HSE06's and DD-r²SCAN's rest on an extended curve.", "DD-r²SCAN": 0.08}, {"member": "Zr_Sc", "note": "It lies on site 2 of Sc's 2 kinds (6 O at a mean 2.12 Å in the crystal). 0 is never the stable charge.", "HSE06": 0.05, "DD-r²SCAN": 0.0, "HISS": 0.03}]}]}